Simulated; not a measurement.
{"formula": "Pt2Cu5", "space_group": "C2/m", "property": "Bader charges", "method": {"name": "r²SCAN, with Bader's analysis of the density", "program": "our DFT code", "known_error": "In our tests on over 100 crystals, our DFT code's and VASP's mean charges of an element differed by 0.01 e in the median, and by about 0.3 e at most, in perchlorates, where our DFT code's match a calculation with all the electrons."}, "notes": ["Sites are numbered by element in the order of the structure's list, and are given only where an element's atoms differ by 0.05 e or more.", "A Bader charge is not an oxidation state: in a salt it's usually smaller, and in an alloy it also counts how the atoms share the space.", "Our own script averages the atoms' charges, and gives any maximum of the density on a bond between two like atoms of a non-metal or metalloid to those atoms.", "Electrons between the atoms, as in an electride, count as an atom's unless the density has a maximum there.", "The values leave out spin–orbit coupling."], "values": {"mean_charges_e": {"Pt": -0.57, "Cu": 0.23}, "charges_of_unlike_sites_e": {"Cu1": 0.32, "Cu2": 0.19, "Cu3": 0.22}, "mean_basin_volumes_Å3": {"Pt": 17.3, "Cu": 10.8}}, "structure": {"cell": {"a": 8.175, "b": 3.787, "c": 5.789, "beta": 98.26}, "sites": [["Pt", "4i", 0.2908, 0, 0.8468], ["Cu", "2a", 0, 0, 0], ["Cu", "4i", 0.1373, 0, 0.429], ["Cu", "4i", 0.4248, 0, 0.2959]], "relaxed_in": "r²SCAN", "starting_structure": "a calculated one from the Alexandria database"}, "ground_state": {"method": "r²SCAN", "program": "our DFT code", "energy_above_hull_meV_per_atom": 35, "magnetic_order": "none"}, "run_times": {"this_property": ["Our DFT code, r²SCAN single point with Bader charges (7 atoms, 980 k-points): 50 s on 4 vCPUs (AMD EPYC)."]}}